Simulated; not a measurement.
{"formula": "CaCu3Zn2", "space_group": "Cmcm", "property": "orbital make-up of the electronic states", "method": {"name": "r²SCAN, with Löwdin's projections of the states", "program": "our DFT code", "known_error": "In our tests on 61 crystals, our DFT code and VASP agreed within 0.05 eV on a centre and 1 point on a share nine times in ten, but another choice of orbitals often changes a share by 10 to 60% of itself, and typically moves a centre by 0.1 eV, or by 0.3 for an early metal's d and 0.7 for a metal's p."}, "notes": ["Our DFT code projects the states on free atoms' orbitals, made orthogonal by Löwdin's method, and our own script averages over energy, so counts and shares are approximate.", "A shell's centre is the mean energy of the middle 80% of its filled states, over all its element's atoms, and its marks are the means around their 10% and 90% points. Its count includes its share of the bonds, so a formally empty shell has one too.", "In our tests against measurement (in arXiv:1505.05245 and arXiv:2007.11150), r²SCAN put the d states of Zn and Cd 1.6 to 3.2 eV too high.", "Energies are from the Fermi level, and states are counted down to −12 eV, or −17 for Zn 3d. A shell may have gaps between its marks, so its centre is a mean and needn't be a level. Weight in a distant band can pull a mark far out, and the centre too.", "Densities of states are of both spins, and are converged to about 5%, except beside narrow peaks and in dips. Those at the Fermi level are averaged over about 0.1 eV, so beside a steep edge they take in its tail.", "The empty d shell of Ca is projected on for the shares, and not for the counts.", "The d shell of Ca is wide enough to take in part of the neighbours' states, so its weight at the Fermi level can be too high."], "caution": "Some of these results are doubtful; see the notes after them.", "structure": {"cell": {"a": 9.597, "b": 8.265, "c": 4.97}, "sites": [["Ca", "4c", 0, 0.1902, 0.25], ["Cu", "4c", 0, 0.5664, 0.25], ["Cu", "8g", 0.1925, 0.7622, 0.25], ["Zn", "8e", 0.2775, 0, 0]], "relaxed_in": "r²SCAN", "starting_structure": "a calculated one from the Alexandria database"}, "values": {"filled_shells": {"Cu 3d": {"electrons_per_atom": 9.8, "centre_eV": -3.11, "lower_mark_eV": -3.9, "upper_mark_eV": -2.3}, "Zn 3d": {"electrons_per_atom": 10.0, "centre_eV": -7.56, "lower_mark_eV": -8.0, "upper_mark_eV": -7.1}}, "states_at_the_fermi_level_per_eV_per_atom": 0.41, "mean_states_per_eV_per_atom_in_ranges_from_the_fermi_level": {"−1.5 to 0 eV": 0.34, "−0.3 to 0 eV": 0.38, "0 to 0.3 eV": 0.39, "0 to 1.5 eV": 0.38}, "shares_at_the_fermi_level_percent": {"Ca 3d": 22, "Cu 3d": 10, "Zn 3d": 1, "the rest": 67}, "states_at_the_fermi_level_per_eV_per_atom_of_its_element": {"Ca 3d": 0.55, "Cu 3d": 0.081, "Zn 3d": 0.01}}, "ground_state": {"method": "r²SCAN", "program": "our DFT code", "energy_above_hull_meV_per_atom": 43, "magnetic_order": "none"}, "notes_on_the_results": {"notes": ["Within 1.5 eV of the Fermi level the density of states, per eV and atom and averaged over about 0.1 eV, is highest (0.45) at +0.75 eV. Within 1.5 eV of the Fermi level it is lowest (0.23) at −0.65 eV.", "The rest of the states lies in shells that aren't named, such as most elements' outer s, or in no orbital, as between the atoms. At the Fermi level it is so large that the named shells are a poor description. Most metals' empty p shells aren't projected on, so their neighbours' counts and shares take in part of that weight.", "The remaining notes are on the crystal's structure and ground state.", "Another structure of this formula, one from Alexandria in space group P6/mmm, lies 43 meV per atom below the crystal."]}, "run_times": {"this_property": ["Our DFT code, r²SCAN single point with density of states, 2 runs (12 atoms, 252 k-points, 1,573-point k-mesh for the density of states): 53 to 70 s each on 16 vCPUs (Intel Xeon).", "Of these, the runs added for the analysis of the shells (methods run: r²SCAN) used 19 vCPU-minutes.", "Of these, the runs added for the analysis of the Fermi level (methods run: r²SCAN) used 14 vCPU-minutes.", "A calculation may also rest on runs that weren't added for it."]}}